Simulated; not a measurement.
{"formula": "BiVO4", "space_group": "I4_1/amd", "property": "the elastic constants, and the bulk, shear and Young's moduli", "method": {"name": "small strains, starting from the crystal as relaxed in r²SCAN+rVV10", "program": "our DFT code", "run_in": "r²SCAN+rVV10", "as_run": ["Our DFT code strained the relaxed crystal, in r²SCAN+rVV10."], "in_general": "The cell is strained slightly along each independent direction, its atoms are relaxed, and the elastic constants are read from the stresses, in the ground state's own method and magnetic order. The moduli are Hill's means for a dense polycrystal at 0 K. They say how a perfect crystal gives at first, and nothing of when it yields or breaks. Our DFT code, VASP or ABINIT gives the forces and stresses, and our own scripts fit the constants to them. Outside our DFT code they also relax the atoms, and they correct VASP's stress for its cutoff."}, "notes": ["Our DFT code strained the relaxed crystal, in r²SCAN+rVV10."], "caution": "Some of these results are doubtful; see the notes after them.", "values": {"bulk_modulus_in_GPa": 130, "shear_modulus_in_GPa": 37, "Young's_modulus_in_GPa": 102}, "structure": {"origin_choice": 2, "cell": {"a": 7.271, "c": 6.434}, "sites": [["Bi", "4a", 0, 0.75, 0.125], ["V", "4b", 0, 0.25, 0.375], ["O", "16h", 0, 0.0683, 0.2058]], "relaxed_in": "r²SCAN+rVV10", "starting_structure": "a measured one from the Crystallography Open Database"}, "notes_on_the_results": {"notes": ["Elastic constants in GPa (atoms relaxed under strains of about 1%, x along a and y in the plane of a and b): C₁₁ = 218, C₁₂ = 48.3, C₁₃ = 93.5, C₃₃ = 293, C₄₄ = 38.0, C₆₆ = 8.1.", "A polycrystal, by Hill's mean: bulk modulus 130 GPa, shear modulus 37.4 GPa, Young's modulus 102 GPa, Poisson's ratio 0.37. The crystal is so anisotropic that the mean is only a rough guide, since Reuss's and Voigt's bounds put the shear modulus between 24.9 and 49.8 GPa."]}, "run_times": {"this_calculation": ["Our DFT code, r²SCAN+rVV10 relaxation in a fixed cell for the elastic constants, 4 runs (12 atoms, 5×5×5 k-mesh): from 6 s to 18 s (both of those: 4 steps) on 16 vCPUs, summing to 53 s."]}}